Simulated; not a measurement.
{"formula": "AgCuZrTe3", "space_group": "C2/m", "property": "electric field gradients and quadrupole couplings", "method": {"name": "r²SCAN+rVV10", "program": "dft", "known_error": "In our tests on 74 crystals, 83 quadrupole couplings of various elements lay typically 10% from the measured ones, and within 25% four times in five, though small ones can be far off."}, "notes": ["The gradients are for atoms at rest. Vzz is the tensor's principal value of largest size. A coupling is the size of eQVzz/h, for the isotope's tabulated quadrupole moment Q (Stone, IAEA, INDC(NDS)-0833, 2021). A site's number counts its element's sites in the structure's order.", "Spin–orbit coupling is left out, which can move the gradients at and beside Te. In our tests it moved some heavy elements' by next to nothing, and Bi's in Bi₂Se₃ by over half.", "The remaining notes are on the crystal's structure and ground state.", "r²SCAN+rVV10 puts Cu's and Ag's filled d levels too high, so such a compound's gap is typically 0.6 to 1.1 eV too narrow, and can close.", "With spin–orbit coupling a gap in r²SCAN+rVV10 is usually too narrow, so it needn't be nearer the real one than the gap without."], "structure": {"cell": {"a": 20.537, "b": 4.095, "c": 7.612, "beta": 95.57}, "sites": [["Ag", "4i", 0.2038, 0, 0.4486], ["Cu", "4i", 0.4562, 0, 0.8586], ["Zr", "4i", 0.1453, 0, 0.0577], ["Te", "4i", 0.0716, 0, 0.3452], ["Te", "4i", 0.2542, 0, 0.7998], ["Te", "4i", 0.4149, 0, 0.1685]], "relaxed_in": "r²SCAN+rVV10", "starting_structure": "a calculated one, made by putting other elements into a structure from the Materials Project or the Crystallography Open Database and relaxing it with the learned potential PET-OMat"}, "values": {"sites": {"Ag": {"Vzz_1e21_V_per_m2": -7.63, "asymmetry": 0.04}, "Cu": {"Vzz_1e21_V_per_m2": 3.34, "asymmetry": 0.32, "Vzz_axis": "at 32° to its shortest bond (to Te)", "isotope": "63Cu", "quadrupole_coupling_size_MHz": 17.8, "highest_NQR_line_MHz": 9.04}, "Zr": {"Vzz_1e21_V_per_m2": -3.32, "asymmetry": 0.02, "isotope": "91Zr", "quadrupole_coupling_size_MHz": 14.1, "highest_NQR_line_MHz": 4.23}, "Te1": {"Vzz_1e21_V_per_m2": -23.7, "asymmetry": 0.38}, "Te2": {"Vzz_1e21_V_per_m2": 12.7, "asymmetry": 0.76}, "Te3": {"Vzz_1e21_V_per_m2": 16.1, "asymmetry": 0.63}}}, "ground_state": {"method": "r²SCAN+rVV10", "program": "dft", "energy_above_hull_meV_per_atom": 0, "magnetic_order": "none"}, "notes_on_the_results": {"notes": ["By Löwdin's projections, Cu's d orbitals hold 9.76 electrons, and dxy + dx²−y² − (dxz + dyz)/2 − dz² is +0.06, with z along the axis of Vzz. These counts move charge from anions to cations, so they compare only between sites with like neighbours, and to about 0.03 electron. A positive imbalance makes Vzz more positive, but uneven p orbitals, which aren't counted, often outweigh it."]}, "run_times": {"this_property": ["r²SCAN+rVV10 single point with electric field gradients (12 atoms, 135 k-points): 19 s on 16 vCPUs (AMD EPYC).", "r²SCAN+rVV10 single point (12 atoms, 135 k-points): 21 s on 16 vCPUs (AMD EPYC).", "Together these used 11 vCPU-minutes."]}}